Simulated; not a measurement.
{"material": "amorphous Sb₂₉Se₇₁", "nominal_atomic_percent": {"Sb": 29.0, "Se": 71.0}, "how_its_cells_were_made": "A learned potential (a NEP) made 4 melts of about 100 atoms. Molecular dynamics on the forces of r²SCAN+rVV10, by our DFT code at Γ and a low cutoff, cooled them from 1200 to 300 K at 14 K/ps, under 0.3 GPa. The same functional and build, without spin, then relaxed each glass's atoms and volume at 0 K. The load was chosen to bring six trial glasses near their measured densities when a learned potential cooled them. So fast a quench leaves more disorder than a real glass has, and keeps some of its melt's bonds. The composition may really crystallise or unmix.", "cell": "Number 2 of 4. One cell's values scatter about the glass's.", "atoms_in_the_cell": {"Sb": 30, "Se": 73}, "structure": {"method": "A quench on DFT's forces, last relaxed in r²SCAN+rVV10 by our DFT code.", "cubic_cell_side_angstrom": 14.76, "positions_angstrom": {"Sb": [[10.1, 4.69, 6.78], [8.75, 9.75, 8.4], [12.38, 11.37, 10.64], [1.66, 13.23, 11.59], [9.25, 10.74, 0.89], [8.27, 12.97, 11.39], [6.7, 6.56, 8.59], [7.7, 9.45, 4.02], [1.05, 14.69, 4.38], [8.02, 8.46, 11.9], [10.68, 7.17, 1.33], [12.86, 6.39, 4.37], [4.21, 14.15, 14.12], [3.33, 3.3, 0.9], [13.71, 3.16, 14.6], [10.41, 2.78, 2.48], [3.05, 1.71, 8.84], [6.27, 5.83, 0.13], [9.7, 2.28, 11.32], [3.01, 7.06, 2.07], [1.89, 5.05, 5.94], [6.61, 1.31, 2.51], [4.8, 9.37, 6.12], [6.79, 1.89, 6.38], [0.61, 7.9, 9.42], [13.94, 11.99, 1.66], [12.4, 2.15, 8.27], [13.3, 14.22, 13.33], [2.06, 3.55, 11.92], [2.92, 11.38, 1.81]], "Se": [[12.81, 8.23, 12.57], [3.02, 11.25, 6.19], [3.61, 14.75, 4.94], [0.78, 2.45, 9.94], [10.69, 0.52, 1.23], [7.9, 8.57, 1.12], [11.86, 11.18, 13.19], [1.54, 5.15, 1.05], [13.05, 0.88, 1.53], [4.45, 4.01, 8.53], [13.21, 6.27, 1.84], [13.84, 4.01, 5.17], [4.07, 12.5, 4.45], [8.43, 0.98, 8.14], [7.61, 10.92, 12.81], [7.91, 3.48, 2.11], [10.37, 5.67, 4.32], [4.84, 4.09, 13.64], [7.83, 14.5, 0.8], [5.17, 8.08, 13.94], [0.92, 10.71, 11.4], [12.25, 7.66, 7.71], [3.18, 7.81, 9.1], [13.4, 13.75, 10.7], [10.1, 8.51, 10.36], [10.85, 7.24, 13.44], [6.42, 8.98, 9.82], [11.07, 9.68, 4.94], [11.4, 9.59, 2.03], [6.57, 0.57, 13.75], [10.97, 4.14, 0.26], [4.49, 4.94, 6.34], [14.07, 4.86, 12.3], [10.73, 2.17, 6.28], [14.56, 11.03, 3.98], [8.46, 5.7, 10.35], [1.93, 7.19, 4.44], [0.2, 9.69, 0.83], [0.59, 13.6, 7.72], [13.48, 4.43, 7.49], [7.6, 4.36, 6.14], [14.55, 6.91, 13.38], [0.59, 10.44, 9.03], [14.5, 7.81, 6.96], [1.34, 13.45, 1.37], [11.2, 3.84, 9.9], [1.0, 2.23, 3.14], [3.74, 6.29, 10.84], [4.11, 1.88, 11.19], [12.8, 1.85, 12.54], [3.19, 7.46, 12.83], [8.21, 11.78, 3.05], [11.47, 9.86, 7.4], [6.57, 12.72, 9.42], [2.01, 10.41, 14.27], [10.89, 13.31, 13.6], [6.88, 10.91, 6.19], [0.43, 1.01, 6.76], [7.42, 3.62, 10.94], [2.82, 3.18, 4.39], [5.11, 9.24, 3.52], [1.52, 1.97, 14.01], [11.08, 12.0, 4.63], [5.06, 5.49, 2.45], [8.46, 7.51, 6.95], [8.02, 0.52, 4.51], [4.1, 12.44, 12.19], [9.19, 3.74, 13.42], [5.15, 12.54, 1.15], [6.51, 0.32, 9.45], [2.51, 13.39, 9.1], [10.14, 12.35, 9.66], [13.3, 12.5, 5.33]]}}, "density": {"method": "The volume that r²SCAN+rVV10 gave in our DFT code, after its own quench.", "known_error": "It wasn't checked against measurements of glasses with Sb or Te.", "g_per_cm3": 4.86}, "thermal_conductivity": {"method": "Calculated by the harmonic theory of Allen and Feldman, in r²SCAN+rVV10 without spin, by our plane-wave PAW DFT code. That relaxed the cell's atoms again at its volume, to 0.003 eV/Å, and found its force constants by perturbation theory, at 300 eV and Γ. They were interpolated to 4×4×4 wavevectors, with the long-ranged forces of the Born charges. A mode's diffusivity sums its couplings to the others by the heat flux, and we gave that sum's delta function a Gaussian's standard deviation of 0.33 meV, which is four spacings of the lower half of the modes. The modes have Bose–Einstein statistics, and the structure is frozen at every temperature. Anharmonicity, the long free paths of sound waves, any electrons' heat and a film's interfaces are left out.", "known_error": "It usually reads low, and it failed its check on changes. For about 35 chalcogenide glasses and films at room temperature, it gave a median of about 0.75 of the measured value, and 0.6 to 1.15 for eight in ten. Most bulk selenides read about 0.7, as did Ge₂Sb₂Te₅, the best-measured film, while one laboratory's films and two Te-rich glasses mostly read high. It followed the changes among bulk Ge–Ga–Se glasses, but among like tellurides it did worse than assuming none. Other temperatures are unchecked, and many such glasses soften or crystallise below 600 K. Those checks were on cells that learned potentials had cooled, and none has tested cells that DFT cooled.", "at_300_k_w_per_m_k": 0.146, "along_x_y_and_z_at_300_k_w_per_m_k": [0.149, 0.127, 0.163], "by_temperature_w_per_m_k": {"100 K": 0.133, "150 K": 0.141, "200 K": 0.144, "250 K": 0.145, "300 K": 0.146, "400 K": 0.147, "500 K": 0.148, "600 K": 0.148}}, "dielectric_response": {"method": "Perturbation theory in r²SCAN+rVV10 by our DFT code, on one shifted k-point, with the ions' part from the harmonic modes at Γ. One soft mode can dominate that part in a cell.", "known_error": "These weren't checked against measurements, and defect levels in a quenched cell's gap can inflate them. In 99 chalcogenide cells the electronic constant was a median 6% above that of a method in VASP, and the static one 9%.", "electronic_dielectric_constant": 9.48, "static_dielectric_constant": 18.4, "mean_born_charges_e": {"Sb": 2.91, "Se": -1.2}}, "run_times": ["r²SCAN+rVV10 relaxation, perturbation theory with a field and Allen–Feldman sums in our DFT code (103 atoms): 7,728 s on 16 vCPUs (Intel Xeon)."]}